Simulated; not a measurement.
{"material": "amorphous Si₅₆Mg₃₉Ti₅ oxide", "family": "silicate glasses and oxynitrides", "design": {"base": "Si", "second": "Ti", "second_percent": 5, "third": "Mg", "third_percent": 39, "fourth": null, "fourth_percent": 0, "nitrogen": 0}, "nominal_atomic_percent": {"Mg": 14.94, "O": 61.69, "Si": 21.46, "Ti": 1.92}, "method": "One cell of this glass, which learned potentials quenched from the melt and DFT then relaxed. One cell's values scatter about the glass's. Springs kept the hot anions from pairing. So fast a quench leaves more disorder than a real glass has, and the composition may really crystallise or unmix. VASP then calculated the cells in r²SCAN+rVV10 at one k-point, without spin. A cell counts as relaxed if no force is over 0.15 eV/Å. A learned potential proposes how the ions follow a strain or a field, and directions in which it slides are pinned. That can leave one cell's modulus a fifth too high. The moduli are Voigt's averages, an upper bound. Neighbours are counted within 1.32 times the cation's usual distance to its three nearest anions, and their means are over the cations. The mean bond length averages each kind of bond's median. The formation energy is from the elements' crystals and molecules, whose runs had their own cutoff and k-meshes, with no correction. The electrons' responses are plain r²SCAN's. The spectrum is of independent electrons on a finer mesh, with the empty bands raised by HSE06's shift. Tauc's line is fitted where α is 30,000 to 200,000 per cm, and no gap is given where it ends well below the cells' lowest transitions. The index is at 633 nm, from ε∞ in a finite field, with that spectrum's dispersion.", "check_against_measurements": {"summary": "Against measurements on dense films and bulk glasses of oxides and oxynitrides, this method's mean error, and its root-mean-square error in a change, were: density 1% low and 5% (45 cases); Young's modulus 18% low and 21% (29 cases); index 1% high and 3% (34 cases); dielectric constant κ 3% low and 37% (76 cases); Tauc gap 13% low and 23% (31 cases, and 1 with no value). Over amorphous materials of all sorts, they were 1% high and 2% for 50 bond lengths, and 1% high and 13% for 53 coordination numbers. No formation energy or thermal conductivity was compared.", "properties": {"density": {"bar": "met", "least_change_taken_as_resolved": "12%"}, "Young's modulus": {"bar": "missed, with an error in a change of 21% (23% among films), against a bar of 11% and 64% for predicting no change", "least_change_taken_as_resolved": "26%"}, "refractive index": {"bar": "missed, with an error in a change of 4.1% among films, against a bar of 3.5% and 19% for predicting no change", "least_change_taken_as_resolved": "7%"}, "dielectric constant κ": {"bar": "missed, with an error in a change of 37% (45% among films), against a bar of 15% and 90% for predicting no change", "least_change_taken_as_resolved": "57%"}, "Tauc gap": {"bar": "missed, with an error in a change of 23%, against a bar of 9% and 39% for predicting no change", "least_change_taken_as_resolved": "26%"}, "mean bond length": {"bar": "missed, with an error in a change of 2.7% among films, against a bar of 2% and 22% for predicting no change", "least_change_taken_as_resolved": "4%"}, "mean coordination number": {"bar": "missed, with an error in a change of 13% (15% among films), against a bar of 10% and 69% for predicting no change", "least_change_taken_as_resolved": "17%"}}}, "atoms_in_the_cell": {"Mg": 15, "O": 61, "Si": 21, "Ti": 2}, "density_g_per_cm3": 2.887, "youngs_modulus_gpa": 94.07, "mean_coordination": 4.5, "mean_bond_length_angstrom": 1.827, "formation_energy_ev_per_atom": -2.998, "static_dielectric_constant": 8.282, "refractive_index": 1.646, "tauc_gap_ev": 3.716, "bulk_modulus_gpa": 60.011, "shear_modulus_gpa": 37.97, "electronic_dielectric_constant": 2.663, "hse06_gap_between_levels_at_gamma_ev": 4.254, "failures": [], "structure_from_the_learned_potential": {"cubic_cell_side_angstrom": 10.553, "positions_angstrom": {"Mg": [[4.052, 10.269, 9.903], [6.581, 10.04, 4.28], [3.099, 7.331, 1.836], [6.823, 5.522, 1.283], [9.492, 9.265, 5.393], [1.49, 3.491, 0.096], [10.227, 2.197, 8.173], [7.803, 10.069, 1.785], [1.412, 3.572, 3.296], [1.999, 7.446, 9.9], [3.01, 8.98, 6.864], [1.19, 1.201, 5.78], [7.519, 4.892, 8.822], [7.544, 1.756, 9.997], [8.863, 8.245, 9.034]], "O": [[0.012, 4.64, 1.481], [6.094, 1.082, 7.046], [2.573, 5.182, 6.802], [2.759, 7.7, 5.245], [5.131, 2.268, 1.48], [2.123, 2.049, 4.232], [10.23, 0.544, 4.678], [2.418, 9.023, 2.927], [0.963, 4.815, 4.7], [4.071, 3.922, 10.226], [0.479, 1.9, 10.089], [5.09, 4.742, 1.948], [8.444, 1.262, 8.177], [7.26, 9.474, 8.264], [10.545, 5.727, 7.179], [6.039, 0.353, 10.11], [7.912, 0.856, 3.258], [0.78, 3.148, 6.811], [10.425, 9.79, 9.71], [7.842, 10.24, 5.85], [2.066, 10.007, 5.463], [4.812, 6.125, 5.656], [8.671, 2.544, 5.124], [4.937, 4.347, 7.68], [7.982, 8.777, 3.377], [4.232, 1.979, 8.714], [5.253, 8.534, 9.762], [7.748, 8.795, 0.128], [8.764, 7.149, 5.397], [6.248, 6.041, 9.981], [1.277, 6.956, 1.203], [1.385, 4.95, 9.375], [9.375, 4.087, 8.927], [3.365, 0.581, 1.594], [4.205, 6.761, 3.334], [0.73, 0.085, 1.488], [9.963, 2.574, 2.842], [8.878, 4.744, 3.665], [9.875, 8.848, 7.38], [8.007, 3.954, 1.249], [8.243, 6.603, 8.046], [6.511, 3.983, 4.531], [8.241, 4.777, 6.312], [10.052, 6.516, 9.93], [6.536, 3.279, 9.34], [2.679, 9.132, 0.341], [4.286, 6.804, 8.115], [3.723, 1.823, 6.205], [6.779, 6.271, 3.18], [0.786, 0.555, 7.615], [3.977, 3.806, 4.29], [2.636, 3.535, 1.703], [4.696, 1.248, 3.876], [5.822, 10.198, 2.251], [3.704, 6.686, 0.093], [4.003, 10.215, 7.898], [8.842, 0.797, 0.586], [0.254, 8.29, 4.279], [5.178, 8.785, 5.034], [1.737, 8.565, 8.294], [9.112, 6.752, 1.795]], "Si": [[10.464, 5.25, 8.873], [10.376, 0.56, 0.185], [4.931, 6.922, 9.663], [9.228, 3.926, 2.245], [0.497, 9.633, 8.156], [7.51, 0.274, 7.288], [8.066, 3.994, 4.907], [4.323, 7.507, 4.767], [4.188, 3.582, 1.264], [9.177, 1.486, 3.964], [2.199, 9.997, 1.612], [4.093, 5.573, 7.054], [8.932, 6.215, 6.666], [10.424, 6.272, 1.024], [4.533, 1.073, 7.384], [3.649, 2.238, 4.637], [6.617, 9.45, 9.767], [1.148, 4.596, 6.24], [1.716, 8.812, 4.457], [4.836, 0.877, 2.287], [4.985, 3.378, 9.004]], "Ti": [[8.37, 7.098, 3.506], [5.244, 5.067, 3.801]]}}, "structure_relaxed_by_dft": {"cubic_cell_side_angstrom": 10.523, "positions_angstrom": {"Mg": [[4.04, 10.233, 9.875], [6.565, 10.021, 4.269], [3.09, 7.303, 1.829], [6.829, 5.546, 1.298], [9.46, 9.23, 5.375], [1.515, 3.481, 0.081], [10.198, 2.2, 8.145], [7.775, 10.042, 1.777], [1.392, 3.564, 3.27], [1.994, 7.417, 9.868], [3.012, 8.936, 6.848], [1.179, 1.195, 5.76], [7.516, 4.873, 8.831], [7.522, 1.764, 9.983], [8.839, 8.22, 9.017]], "O": [[0.015, 4.623, 1.471], [6.07, 1.09, 7.018], [2.564, 5.188, 6.757], [2.756, 7.664, 5.23], [5.127, 2.268, 1.474], [2.094, 2.04, 4.206], [10.205, 0.509, 4.642], [2.411, 8.993, 2.925], [0.942, 4.829, 4.656], [4.062, 3.926, 10.19], [0.488, 1.896, 10.067], [5.099, 4.742, 1.949], [8.422, 1.26, 8.161], [7.232, 9.447, 8.239], [10.521, 5.72, 7.152], [6.025, 0.359, 10.096], [7.866, 0.862, 3.247], [0.774, 3.15, 6.77], [10.394, 9.761, 9.689], [7.822, 10.215, 5.828], [2.044, 9.964, 5.459], [4.823, 6.117, 5.636], [8.675, 2.525, 5.12], [4.915, 4.316, 7.633], [7.98, 8.769, 3.374], [4.206, 1.968, 8.699], [5.236, 8.505, 9.746], [7.732, 8.762, 0.136], [8.723, 7.144, 5.394], [6.239, 6.019, 9.959], [1.267, 6.948, 1.209], [1.405, 4.949, 9.345], [9.367, 4.064, 8.899], [3.349, 0.59, 1.591], [4.207, 6.751, 3.315], [0.714, 0.074, 1.5], [9.931, 2.551, 2.822], [8.846, 4.715, 3.644], [9.841, 8.818, 7.359], [7.978, 3.947, 1.216], [8.221, 6.577, 8.042], [6.489, 3.941, 4.521], [8.228, 4.763, 6.289], [10.029, 6.497, 9.896], [6.521, 3.267, 9.305], [2.667, 9.104, 0.338], [4.279, 6.782, 8.092], [3.685, 1.819, 6.191], [6.768, 6.268, 3.212], [0.775, 0.564, 7.593], [3.952, 3.808, 4.286], [2.637, 3.537, 1.702], [4.673, 1.248, 3.867], [5.795, 10.148, 2.25], [3.689, 6.655, 0.101], [3.995, 10.174, 7.876], [8.811, 0.8, 0.595], [0.243, 8.231, 4.265], [5.159, 8.786, 5.031], [1.737, 8.543, 8.271], [9.064, 6.72, 1.783]], "Si": [[10.451, 5.235, 8.84], [10.344, 0.561, 0.194], [4.918, 6.894, 9.643], [9.197, 3.902, 2.22], [0.495, 9.608, 8.133], [7.485, 0.279, 7.268], [8.046, 3.966, 4.896], [4.321, 7.495, 4.746], [4.19, 3.588, 1.259], [9.152, 1.469, 3.946], [2.189, 9.968, 1.613], [4.088, 5.558, 7.024], [8.904, 6.201, 6.654], [10.39, 6.254, 1.022], [4.508, 1.069, 7.362], [3.62, 2.237, 4.622], [6.597, 9.423, 9.748], [1.142, 4.599, 6.196], [1.703, 8.77, 4.448], [4.825, 0.876, 2.278], [4.97, 3.368, 8.969]], "Ti": [[8.363, 7.088, 3.51], [5.238, 5.049, 3.802]]}}, "run_times": ["melt and quench on the learned potential PET-MAD-S 1.6 (with VASP's single points, to correct its pressure), 6 runs (99 to 102 atoms): 2,831 to 6,957 s each on 4 vCPUs (AMD EPYC, Intel Xeon).", "r²SCAN+rVV10 relaxation in VASP, 6 runs (99 to 102 atoms): 307 to 803 s each on 16 vCPUs (AMD EPYC).", "r²SCAN response to a field in VASP, 4 runs (99 to 102 atoms): 865 to 1,199 s each on 16 vCPUs (AMD EPYC).", "r²SCAN+rVV10 force constants in VASP, 4 runs (99 to 102 atoms): 607 to 710 s each on 16 vCPUs (AMD EPYC).", "r²SCAN+rVV10 elastic constants in VASP, 6 runs (99 to 102 atoms): 629 to 2,179 s each on 16 vCPUs (AMD EPYC, Intel Xeon).", "HSE06 levels in VASP, 4 runs (99 to 102 atoms): 164 to 192 s each on 16 vCPUs (AMD EPYC, Intel Xeon).", "r²SCAN optical spectrum in VASP, 4 runs (99 to 102 atoms): 364 to 1,126 s each on 16 vCPUs (AMD EPYC, Intel Xeon).", "r²SCAN response to a field in VASP (again, by damped steps, as the Born charges had missed their sum rule) (102 atoms): 2,172 s on 16 vCPUs (AMD EPYC)."]}